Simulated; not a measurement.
{"formula": "Sr4CaMg2", "space_group": "R-3m", "property": "Bader charges", "method": {"name": "r²SCAN, with Bader's analysis of the density", "program": "our DFT code", "known_error": "In our tests on over 100 crystals, our DFT code's and VASP's mean charges of an element differed by 0.01 e in the median, and by about 0.3 e at most, in perchlorates, where our DFT code's match a calculation with all the electrons."}, "notes": ["Sites are numbered by element in the order of the structure's list, and are given only where an element's atoms differ by 0.05 e or more.", "A Bader charge is not an oxidation state: in a salt it's usually smaller, and in an alloy it also counts how the atoms share the space.", "Our own script averages the atoms' charges, and gives any maximum of the density on a bond between two like atoms of a non-metal or metalloid to those atoms.", "Electrons between the atoms, as in an electride, count as an atom's unless the density has a maximum there."], "structure": {"cell": {"a": 6.202, "c": 27.063}, "sites": [["Sr", "6c", 0, 0, 0.1419], ["Sr", "6c", 0, 0, 0.4084], ["Ca", "3a", 0, 0, 0], ["Mg", "6c", 0, 0, 0.2741]], "relaxed_in": "r²SCAN", "starting_structure": "a calculated one from the Alexandria database"}, "values": {"mean_charges_e": {"Sr": 0.87, "Ca": 1.05, "Mg": -2.26}, "charges_of_unlike_sites_e": {"Sr1": 0.67, "Sr2": 1.07}, "mean_basin_volumes_Å3": {"Sr": 32.8, "Ca": 24.3, "Mg": 72.4}}, "ground_state": {"method": "r²SCAN", "program": "our DFT code", "energy_above_hull_meV_per_atom": 84, "magnetic_order": "none"}, "run_times": {"this_property": ["Our DFT code, r²SCAN single point with Bader charges (7 atoms, 320 k-points): 25 s on 4 vCPUs (Intel Xeon)."]}}